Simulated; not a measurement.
{"formula": "Y2CoRu", "space_group": "Fm-3m", "property": "altermagnetism and spin splitting", "method": {"name": "r²SCAN", "program": "dft", "known_error": "Its classing of a given order agreed with a second analysis for all 137 antiferromagnets in our tests, so it is as sure as the calculated order and structure."}, "notes": ["In the calculated order, spins are opposed in half of the Co–Co pairs at 4.81 Å. The real crystal's pattern can be another.", "The remaining notes are on the crystal's structure and ground state.", "r²SCAN puts the magnetic metals Cr, Fe and Co too low in energy beside many of their compounds, so one that has been made can seem unstable, most of all where that element is among its competing phases.", "r²SCAN can give a metal moments that are too large, or that the real one lacks, and can choose the wrong order."], "structure": {"cell": {"a": 6.804}, "sites": [["Y", "8c", 0.25, 0.25, 0.25], ["Co", "4a", 0, 0, 0], ["Ru", "4b", 0.5, 0.5, 0.5]], "relaxed_in": "r²SCAN", "starting_structure": "a calculated one from the Alexandria database"}, "values": {"is_altermagnet": false, "largest_spin_moment_within_a_sphere_μB": 1.57}, "ground_state": {"method": "r²SCAN", "program": "dft", "energy_above_hull_meV_per_atom": 69, "magnetic_order": "antiferromagnetic"}, "notes_on_the_results": {"notes": ["It isn't an altermagnet, since a translation takes one spin's atoms to the other's, which makes the two spins' bands the same at every k-point. None of the orders that were searched is one."]}}